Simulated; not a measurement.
{"formula": "ScMgGa4", "space_group": "Immm", "property": "Bader charges", "method": {"name": "r²SCAN, with Bader's analysis of the density", "program": "our DFT code", "known_error": "In our tests on over 100 crystals, our DFT code's and VASP's mean charges of an element differed by 0.01 e in the median, and by about 0.3 e at most, in perchlorates, where our DFT code's match a calculation with all the electrons."}, "notes": ["A Bader charge is not an oxidation state: in a salt it's usually smaller, and in an alloy it also counts how the atoms share the space.", "Our own script averages the atoms' charges, and gives any maximum of the density on a bond between two like atoms of a non-metal or metalloid to those atoms.", "Electrons between the atoms, as in an electride, count as an atom's unless the density has a maximum there."], "structure": {"cell": {"a": 4.296, "b": 6.402, "c": 7.717}, "sites": [["Sc", "2a", 0, 0, 0], ["Mg", "2d", 0.5, 0, 0.5], ["Ga", "8l", 0, 0.2174, 0.334]], "relaxed_in": "r²SCAN", "starting_structure": "a calculated one from the Alexandria database"}, "values": {"mean_charges_e": {"Sc": 1.43, "Mg": 1.56, "Ga": -0.75}, "mean_basin_volumes_Å3": {"Sc": 12.5, "Mg": 6.3, "Ga": 21.8}}, "ground_state": {"method": "r²SCAN", "program": "our DFT code", "energy_above_hull_meV_per_atom": 31, "magnetic_order": "none"}, "run_times": {"this_property": ["Our DFT code, r²SCAN single point with Bader charges (6 atoms, 864 k-points): 33 s on 4 vCPUs (Intel Xeon)."]}}